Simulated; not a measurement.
{"formula": "Ca(IO3)2·H2O", "space_group": "P2_1/c", "property": "Bader charges", "method": {"name": "r²SCAN, with Bader's analysis of the density", "program": "our DFT code", "known_error": "In our tests on over 100 crystals, our DFT code's and VASP's mean charges of an element differed by 0.01 e in the median, and by about 0.3 e at most, in perchlorates, where our DFT code's match a calculation with all the electrons."}, "notes": ["Sites are numbered by element in the order of the structure's list, and are given only where an element's atoms differ by 0.05 e or more.", "A Bader charge is not an oxidation state: in a salt it's usually smaller, and in an alloy it also counts how the atoms share the space.", "Our own script averages the atoms' charges, and gives any maximum of the density on a bond between two like atoms of a non-metal or metalloid to those atoms.", "The values leave out spin–orbit coupling.", "The remaining notes are on the crystal's structure and ground state.", "The gap in r²SCAN is typically 20 to 30% too narrow, by our tests."], "structure": {"cell": {"a": 8.448, "b": 10.016, "c": 7.552, "beta": 95.05}, "sites": [["Ca", "4e", 0.2127, 0.007, 0.1657], ["H", "4e", 0.2167, 0.0816, 0.785], ["H", "4e", 0.3731, -0.0013, 0.8305], ["I", "4e", 0.0279, 0.6892, 0.0441], ["I", "4e", 0.4874, 0.685, 0.0527], ["O", "4e", 0.0056, 0.6003, 0.8323], ["O", "4e", 0.0206, 0.6407, 0.4592], ["O", "4e", 0.1705, 0.1707, 0.3917], ["O", "4e", 0.3033, 0.0658, 0.8762], ["O", "4e", 0.3382, 0.5624, 0.9775], ["O", "4e", 0.3516, 0.6871, 0.613], ["O", "4e", 0.4633, 0.1208, 0.2237]], "relaxed_in": "r²SCAN", "starting_structure": "a measured one from the Crystallography Open Database"}, "values": {"mean_charges_e": {"Ca": 1.68, "H": 0.62, "I": 2.68, "O": -1.18}, "charges_of_unlike_sites_e": {"O1": -1.18, "O2": -1.18, "O3": -1.15, "O4": -1.25, "O5": -1.16, "O6": -1.19, "O7": -1.18}, "mean_basin_volumes_Å3": {"Ca": 11.8, "H": 2.0, "I": 17.0, "O": 15.6}}, "ground_state": {"method": "r²SCAN", "program": "our DFT code", "energy_above_hull_meV_per_atom": 3, "magnetic_order": "none"}, "run_times": {"this_property": ["Our DFT code, r²SCAN single point with Bader charges (48 atoms, 60 k-points): 33 s on 16 vCPUs (AMD EPYC)."]}}